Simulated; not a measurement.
{"formula": "Ag2Ga3Al6", "space_group": "R-3m", "property": "Bader charges", "method": {"name": "r²SCAN, with Bader's analysis of the density", "program": "our DFT code", "known_error": "In our tests on over 100 crystals, our DFT code's and VASP's mean charges of an element differed by 0.01 e in the median, and by about 0.3 e at most, in perchlorates, where our DFT code's match a calculation with all the electrons."}, "notes": ["Sites are numbered by element in the order of the structure's list, and are given only where an element's atoms differ by 0.05 e or more.", "A Bader charge is not an oxidation state: in a salt it's usually smaller, and in an alloy it also counts how the atoms share the space.", "Our own script averages the atoms' charges, and gives any maximum of the density on a bond between two like atoms of a non-metal or metalloid to those atoms.", "Electrons between the atoms, as in an electride, count as an atom's unless the density has a maximum there."], "values": {"mean_charges_e": {"Ag": -0.75, "Ga": -0.55, "Al": 0.53}, "charges_of_unlike_sites_e": {"Ga1": -0.48, "Ga2": -0.59, "Al1": 0.66, "Al2": 0.39, "Al3": 0.53}, "mean_basin_volumes_Å3": {"Ag": 19.8, "Ga": 19.1, "Al": 14.0}}, "structure": {"cell": {"a": 2.923, "c": 73.457}, "sites": [["Ag", "6c", 0, 0, 0.4549], ["Ga", "3a", 0, 0, 0], ["Ga", "6c", 0, 0, 0.2722], ["Al", "6c", 0, 0, 0.0915], ["Al", "6c", 0, 0, 0.1817], ["Al", "6c", 0, 0, 0.3641]], "relaxed_in": "r²SCAN", "starting_structure": "a calculated one from the Alexandria database"}, "ground_state": {"method": "r²SCAN", "program": "our DFT code", "energy_above_hull_meV_per_atom": 56, "magnetic_order": "none"}, "run_times": {"this_property": ["Our DFT code, r²SCAN single point with Bader charges (11 atoms, 625 k-points): 31 s on 4 vCPUs (AMD EPYC)."]}}